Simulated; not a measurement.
{"material": "amorphous Al₀.₈Dy₀.₂O₁.₅ on GaN", "family": "amorphous insulators on GaN and silicon carbide", "design": {"channel": "GaN", "host": "Al", "guest": "Dy", "share": 0.2, "nitrogen": 0}, "what": "band alignment of amorphous Al₀.₈Dy₀.₂O₁.₅ on GaN(0001)", "method": "The line-up is the mean of 10 stacks in r²SCAN, and the insulator's edges are the median of 6 vibrating cells in dielectric-dependent PBE0. All were quenched with the learned potential PET-MAD. The channel's edges are HSE06's, with spin–orbit coupling. The code is our DFT code, but for the channel's lattice and spin–orbit shift and the permittivity, which are VASP's. The interfaces are abrupt, with no interlayer. A stack has a gap if r²SCAN gives it over 0.3 eV at its one k-point. The others are averaged in, and the barriers are unsound if they are the majority. VASP is version 6.6.1, in our patched build r9 for the channel, and our patched build r10 for the permittivity. Stacks and cells of the glass are tested by their structures, with limits of our own, and those that fail are left out of the means. A stack fails if no chain of bonds leads through its insulator, if it holds a molecule of N₂, or if it partly crystallised. A cell of the glass fails for either of the last two reasons, and also counts as partly crystallised if neighbouring cations' bond-order vectors q₆ overlap by over 0.5 on average. One with a bond between two anions is also run in r²SCAN on 2×2×2 k-points, and fails unless it has a gap of at least 0.5 eV there. Any that fail several tests are counted under only one. The method's own check against measurements was made without these tests. PET-MAD gives forces in two ways, as the gradient of its energy and by a quicker direct prediction, which needn't agree with it. The glass alone was quenched with the gradient. The stacks, and the glasses in the method's own check against measurements, were quenched with the direct forces. On average, the middles of the stacks' films are 91% as dense as the glass. The optical permittivity is from r²SCAN in VASP.", "check_against_measurements": {"summary": "Barriers for holes were compared with 18 photoemission values from three groups, mostly of simple oxides on GaN. A change of insulator within one group's values was 0.63 eV off, against 1.03 eV for predicting no change, but among the metal oxides alone it was hardly better than predicting no change. Barriers for electrons failed the same check (1.6 eV off, no better than no change), and oxynitrides, the interface's own dipole and the other properties are unchecked.", "properties": {"barrier for holes": {"bar": "missed, with an error in a change of 0.63 eV, where 0.5 was allowed and predicting no change gives 1.03", "least_change_taken_as_resolved": "0.65 eV"}}, "failed": {"barrier for electrons": "an error in a change of 1.63 eV, against a bar of 0.50 and 1.60 for predicting no change"}}, "known_limit": "Against 12 measured cases on GaN and SiC, ten of this method's conduction edges were within about 0.8 eV, as often high as low. MgO's was about 3 eV too low, and that of an oxide of Al and Ti 1.5 eV too high. So a change in the barrier for electrons between insulators was no better than predicting none. Where our DFT code holds a lanthanide's 4f shell in the core, it uses pslibrary's PAW files with an added f projector. That projector was set by agreement with VASP, so a repeat in VASP isn't wholly independent.", "caveats": ["The learned potential treated Dy as Y. DFT has Dy with its 4f shell in the core, so the edges leave out any 4f levels.", "By our own rule, a cell is partly crystallised if its cations' strongest Bragg peak is over half a perfect crystal's. Glassy ones have 0.15 to 0.4 of it, and some lie between.", "The hybrid's gaps of these glasses can miss those of real films by about 2 eV either way. Silica's is 9.9 eV against a measured 8.9 (Afanas'ev and Stesmans, 2000), and MgO's barriers on GaN are 2.3 eV for holes and 0.1 for electrons, against a measured 1.2 and 2.8 (Supardan and colleagues, 2019)."], "against_photoemission": "This very pair wasn't compared. In the check's Al₂O₃ on GaN, the insulator's conduction edge over the channel's valence edge is 0.13 eV above the median of 3 series of measurements (whose values span 0.8 eV), and the barrier for holes is within 0.1 eV of the median of 2 series of measurements (whose values span 0.8 eV). This design may miss by another amount.", "percent_of_stacks_with_a_gap": 100.0, "channel_gap_ev": 3.154, "values": {"electron_barrier_ev": 2.343, "hole_barrier_ev": 1.329, "insulator_gap_ev": 6.826, "density_g_cm3": 4.24, "optical_permittivity": 2.916}, "standard_errors_of_sampling": {"electron_barrier_ev": 0.106, "hole_barrier_ev": 0.117, "insulator_gap_ev": 0.062, "density_g_cm3": 0.052, "optical_permittivity": 0.028}, "tests_of_the_structures": {"stacks": {"calculated": 10, "passed": 10}, "cells_of_the_glass": {"calculated": 6, "passed": 6}}, "definitions": "The barrier for holes is the channel's valence edge less the insulator's, and that for electrons is the insulator's conduction edge less the channel's. By our own rule, the glass's valence edge passes over one filled level for every 20 anions, which in oxides usually puts it 0.2 to 0.7 eV under the highest, and with nitrogen can put it further. Its conduction edge passes over up to as many empty levels that are spread over fewer than ten atoms.", "run_times": ["r²SCAN and HSE06 on the channel's crystal in our DFT code (4 atoms): 11 s on 16 vCPUs (Intel Xeon).", "melt and quench of the insulator on the channel with PET-MAD, 10 runs (302 atoms): 867 to 1,705 s each on 16 vCPUs (AMD EPYC, Intel Xeon).", "r²SCAN relaxation of the stack in our DFT code, 10 runs (392 atoms): 361 to 684 s each on 16 vCPUs (AMD EPYC, Intel Xeon).", "melt, quench and vibrations of the glass with PET-MAD, on its energy's gradient, 6 runs (115 atoms): 3,983 to 4,101 s each on 4 vCPUs (AMD EPYC).", "r²SCAN relaxation of the glass in our DFT code, 6 runs (115 atoms): 103 to 271 s each on 16 vCPUs (AMD EPYC, Intel Xeon).", "levels of the glass in our DFT code, once with HSE06 and twice with dielectric-dependent PBE0, 6 runs (115 atoms): 166 to 311 s each on 16 vCPUs (AMD EPYC, Intel Xeon)."]}